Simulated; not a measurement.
{"formula": "Ba2CeMg2Bi4", "space_group": "C2/m", "property": "band gap", "method": {"name": "HSE06, without phonons or spin–orbit coupling", "program": "dft", "known_error": "In our tests HSE06 closed several narrow gaps, of up to 0.3 eV, and an optical one of 0.75 eV. A zero can also be false where the real crystal has a lower symmetry."}, "notes": ["The run keeps the crystal's symmetry, so it could miss a gap that needs orbitals or charges to order.", "The remaining notes are on the crystal's structure and ground state.", "r²SCAN leaves the 4f electron of trivalent Ce at the Fermi level, which can make an insulator a metal. A partly filled 4f shell has several states in r²SCAN, and a calculation can end in one that is up to 0.1 eV per atom above the lowest.", "r²SCAN+rVV10 can give a metal moments that are too large, or that the real one lacks, and can choose the wrong order."], "caution": "The crystal's structure or ground state is in some doubt; see the notes after the results.", "structure": {"cell": {"a": 17.279, "b": 4.915, "c": 7.793, "beta": 109.65}, "sites": [["Ba", "4i", 0.1368, 0, 0.5849], ["Ce", "2a", 0, 0, 0], ["Mg", "4i", 0.3296, 0, 0.0117], ["Bi", "4i", 0.2051, 0, 0.2014], ["Bi", "4i", 0.4976, 0, 0.2774]], "relaxed_in": "r²SCAN+rVV10", "starting_structure": "a calculated one from the Alexandria database"}, "values": {"band_gap_eV": 0.0}, "ground_state": {"method": "r²SCAN+rVV10", "program": "dft", "energy_above_hull_meV_per_atom": 10, "band_gap_eV": 0.0, "band_gap_with_spin_orbit_eV": 0.0, "magnetic_order": "antiferromagnetic", "kind_of_order_is_decided_in_this_method": false}, "notes_on_the_results": {"notes": ["The remaining notes are on the crystal's structure and ground state.", "The magnetic order is undecided, since the lowest states are too close to rank with confidence."]}, "run_times": {"this_property": ["HSE06 single point with band energies, 2 runs (18 atoms, 18 k-points, bands at 12 k-points, spin-polarised): 20 min each on 32 vCPUs (Intel Xeon).", "PBEsol+U single point, 2 runs (18 atoms, 6 k-points, spin-polarised): 15 s to 9.5 min each on 4 vCPUs (Intel Xeon).", "PBEsol+U search for the lowest filling of the orbitals (18 atoms, 6 k-points, spin-polarised, light settings): 63 s on 4 vCPUs (Intel Xeon).", "Together these used 22 vCPU-hours."]}}